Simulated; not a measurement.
{"formula": "La3Y13O24", "space_group": "C2", "property": "Seebeck coefficient against doping and temperature", "of": {"carriers": "electrons"}, "method": {"name": "Boltzmann equation at a constant relaxation time, on r²SCAN's bands with spin–orbit coupling", "program": "The DFT code and BoltzTraP2 26.3.1", "known_error": "In our only tests with gaps over 1 eV in r²SCAN, on three oxides and TiCoSb, whose gaps reach 2.2 eV, it fell short of all 14 measured coefficients, typically by a third."}, "notes": ["BoltzTraP2 interpolated the bands from 164 k-points that symmetry leaves distinct, and misses further points near the edges by about 1 meV.", "Each mass is that of one parabolic band with as many electrons and the same conductivity or Seebeck coefficient.", "The values without an axis are for grains of all orientations side by side. In so low a symmetry the axes are the conductivity's principal ones, which are found anew at each doping and temperature.", "While one sign of carrier conducts, the coefficient depends on how the relaxation time changes with energy, and not on its length. The second set of values has scattering in proportion to the density of states, which in doped crystals missed measurements by more, nearly always falling short, and sometimes had the wrong sign.", "The highest power factor is sought among the dopings of 10¹⁷ to 10²¹ per cm³ that give the coefficient the carriers' own sign, and leave the Fermi level within 0.5 eV of the gap.", "Doping only moves the Fermi level in the static crystal's bands, which is crude at 10²¹ per cm³. Phonon drag and polarons are left out, and whether the crystal can be so doped or so heated isn't calculated.", "The remaining notes are on the crystal's structure and ground state.", "The gap in r²SCAN is typically 20 to 30% too narrow, by our tests."], "values": {"net_doping_per_cm3": [1e+18, 1e+19, 1e+20, 1e+21], "seebeck_coefficient_microvolt_per_K": {"300 K": [-434, -242, -86, -6], "600 K": [-526, -329, -148, -9], "900 K": [-577, -379, -189, -23]}, "seebeck_coefficient_with_scattering_by_density_of_states_microvolt_per_K": {"300 K": [-381, -192, -50, 37], "600 K": [-469, -273, -96, 46], "900 K": [-519, -322, -133, 34]}, "seebeck_coefficient_by_axis_microvolt_per_K": {"best conducting": {"300 K": [-435, -242, -87, -13], "600 K": [-528, -331, -151, -18], "900 K": [-580, -383, -194, -32]}, "second": {"300 K": [-435, -242, -86, -9], "600 K": [-526, -330, -149, -12], "900 K": [-578, -380, -190, -26]}, "third": {"300 K": [-434, -241, -85, 9], "600 K": [-523, -326, -144, 8], "900 K": [-571, -374, -182, -8]}}, "conductivity_over_relaxation_time_1e18_per_ohm_m_s": {"300 K": [0.042, 0.42, 3.8, 19], "600 K": [0.038, 0.38, 3.5, 16], "900 K": [0.032, 0.32, 2.9, 14]}, "conductivity_over_relaxation_time_by_axis_1e18_per_ohm_m_s": {"best conducting": {"300 K": [0.045, 0.44, 4.1, 22], "600 K": [0.04, 0.4, 3.7, 19], "900 K": [0.035, 0.34, 3.2, 16]}, "second": {"300 K": [0.041, 0.41, 3.7, 19], "600 K": [0.037, 0.37, 3.4, 16], "900 K": [0.031, 0.31, 2.9, 14]}, "third": {"300 K": [0.041, 0.4, 3.6, 15], "600 K": [0.036, 0.36, 3.3, 13], "900 K": [0.03, 0.3, 2.7, 11]}}, "fermi_level_above_the_conduction_band_bottom_eV": {"300 K": [-0.06, 0.0, 0.11, 0.4], "600 K": [-0.19, -0.07, 0.09, 0.38], "900 K": [-0.34, -0.16, 0.04, 0.35]}, "conductivity_mass_in_electron_masses": {"300 K": [0.67, 0.68, 0.74, 1.5], "600 K": [0.74, 0.75, 0.81, 1.7], "900 K": [0.88, 0.89, 0.96, 2.1]}, "seebeck_mass_in_electron_masses": {"300 K": [0.63, 0.63, 0.65, 0.19], "600 K": [0.64, 0.64, 0.65, 0.15], "900 K": [0.64, 0.63, 0.63, 0.26]}, "highest_power_factor_over_relaxation_time_1e10_W_per_m_K2_s": {"300 K": 3.1, "600 K": 7.6, "900 K": 11}, "doping_at_that_power_factor_per_cm3": {"300 K": 4e+19, "600 K": 1e+20, "900 K": 1e+20}, "seebeck_coefficient_at_that_power_factor_microvolt_per_K": {"300 K": -137, "600 K": -151, "900 K": -172}, "gap_of_these_bands_eV": 4.17}, "structure": {"cell": {"a": 15.157, "b": 10.759, "c": 10.746, "beta": 134.78}, "sites": [["La", "2a", 0, 0, 0], ["La", "4c", 0.2199, 0.5264, 0.9707], ["Y", "2a", 0, 0.4899, 0], ["Y", "2b", 0, 0.0599, 0.5], ["Y", "2b", 0, 0.5624, 0.5], ["Y", "4c", 0.0048, 0.7742, 0.2538], ["Y", "4c", 0.0065, 0.2806, 0.2618], ["Y", "4c", 0.2191, 0.0282, 0.4716], ["Y", "4c", 0.2476, 0.7792, 0.7123], ["Y", "4c", 0.2492, 0.2751, 0.7792], ["O", "4c", 0.0971, 0.406, 0.7005], ["O", "4c", 0.0968, 0.6467, 0.9926], ["O", "4c", 0.098, 0.9076, 0.4873], ["O", "4c", 0.1056, 0.153, 0.2232], ["O", "4c", 0.1229, 0.1422, 0.771], ["O", "4c", 0.1275, 0.9043, 0.9759], ["O", "4c", 0.1298, 0.636, 0.478], ["O", "4c", 0.131, 0.4204, 0.2822], ["O", "4c", 0.1329, 0.3649, 0.0162], ["O", "4c", 0.134, 0.6855, 0.7497], ["O", "4c", 0.1421, 0.1761, 0.5242], ["O", "4c", 0.1487, 0.8749, 0.2736]], "relaxed_in": "r²SCAN", "starting_structure": "a guess, made by putting other elements into another crystal's structure, and relaxing or resizing it with learned potentials"}, "ground_state": {"method": "r²SCAN", "program": "dft", "energy_above_hull_meV_per_atom": 17, "magnetic_order": "none"}, "notes_on_the_results": {"notes": ["The bands have a gap of 4.17 eV, against a gap of 4.19 eV without spin–orbit coupling. r²SCAN puts empty f bands too low and filled ones too high, so these results would be unreliable if the narrow f bands of La lay near a band edge, which this calculation doesn't tell.", "Within 0.3 eV of their bottom, the conduction bands have minima at Γ (one valley)."]}, "run_times": {"this_property": ["r²SCAN+SOC single point with band energies, 4 runs (40 atoms, 24 k-points): from 4.0 min (bands at 71 k-points) to 6.5 min (bands at 38 k-points) on 16 vCPUs (Intel Xeon), summing to 20 min.", "BoltzTraP2, band interpolation and Boltzmann transport (40 atoms, 70 bands, 164 irreducible k-points): 7 s on 4 vCPUs (AMD EPYC).", "BoltzTraP2, band interpolation and search for valleys (40 atoms, 70 bands, 164 irreducible k-points): 2 s on 4 vCPUs (AMD EPYC).", "Together these used 5.3 vCPU-hours."]}}